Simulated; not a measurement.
{"formula": "AgBSe2", "space_group": "Pna2_1", "property": "refractive index and optical absorption", "method": {"name": "r²SCAN by independent particles, moved to HSE06's gap, without excitons, local fields, phonons or spin–orbit coupling", "program": "dft", "known_error": "In our tests on 54 crystals with direct gaps over 1.2 eV, it missed the refractive index measured below the gap by 3% on average, while Abbe numbers were about a quarter too high, and absorption near the edge was often only half the measured."}, "notes": ["The onsets share the error of HSE06's gap. In our tests on 80 compounds of Cu or Ag, HSE06 missed the measured gap by 0.35 eV on average, and was usually too narrow.", "The remaining notes are on the crystal's structure and ground state.", "r²SCAN puts Cu's and Ag's filled d levels too high, so such a compound's gap is typically 0.6 to 1.1 eV too narrow, and can close."], "caution": "The crystal's structure or ground state is in some doubt; see the notes after the results.", "structure": {"cell": {"a": 6.213, "b": 8.016, "c": 6.216}, "sites": [["Ag", "4a", 0.0788, 0.1184, 0], ["B", "4a", 0.0525, 0.6249, 0.006], ["Se", "4a", 0.0318, 0.5908, 0.6674], ["Se", "4a", 0.1209, 0.1633, 0.5877]], "relaxed_in": "r²SCAN", "starting_structure": "a calculated one from the Alexandria database"}, "values": {"refractive_index_at_long_wavelengths": 2.74, "electronic_permittivity": 7.52, "refractive_index_at_589_nm": 2.95, "refractive_index_at_589_nm_by_polarisation": {"along a": 2.93, "along b": 2.94, "along c": 2.99}, "birefringence_at_long_wavelengths": 0.052, "birefringence_at_589_nm": 0.061, "abbe_number": null, "onset_of_direct_absorption_at_1_per_μm_eV": 2.97, "onset_above_band_gap_eV": 0.23, "onset_of_direct_absorption_at_10_per_μm_eV": 3.41, "direct_absorption_at_589_nm_per_μm": 0, "efficiency_of_an_ideal_solar_cell_0.5_μm_thick_by_direct_absorption_percent": 5.4}, "ground_state": {"method": "r²SCAN", "program": "dft", "energy_above_hull_meV_per_atom": 71, "magnetic_order": "none"}, "notes_on_the_results": {"notes": ["Every transition is moved up by 0.59 eV, which makes the least direct gap 2.74 eV, as in HSE06. That is also its band gap.", "The transition across r²SCAN's least direct gap, at Γ, is allowed: its Kane energy 2|p|²/m is 2.93 eV, as a mean over polarisations (8.8 along a, 0.00 along b and 0.00 along c).", "Some polarisation reaches 1 per μm at 2.79 eV, and at 3.22 eV all of them do, a spread of 0.44 eV. By axis, it is first reached at 2.79 eV along a, 3.22 eV along b and 2.98 eV along c.", "Up to 10 eV, the mean ε₂, smoothed by 0.1 eV, has a peak of 11 at 4.6 eV.", "The mean index rises by 0.1929 from 656 to 486 nm, for an Abbe number of 10.1, which doesn't count, since the crystal absorbs at or near those wavelengths.", "Sunlight (AM1.5G) offers 3.6 mA/cm² above the band gap of 2.74 eV, of which a film 500 nm thick on a mirror, with no reflection at its front, absorbs 2.4. With only the radiative loss of a perfect absorber with that gap, a film's efficiency would be 5.4%.", "The remaining notes are on the crystal's structure and ground state.", "Another structure of this formula, one built by analogy with a form of CuBSe₂, in space group I-42d, lies 17 meV per atom below the crystal."]}, "run_times": {"this_property": ["HSE06 single point with band energies (16 atoms, 36 k-points, bands at 7 k-points): 68 s on 16 vCPUs (Intel Xeon).", "r²SCAN single point with independent-particle optics (16 atoms, 72 k-points, 36-point k-mesh for the optics, 169 bands, k·p interpolation between the k-points): 2.0 min on 4 vCPUs (Intel Xeon).", "r²SCAN single point with independent-particle optics (16 atoms, 72 k-points, 1 k-point for the optics, 26 empty bands): 62 s on 4 vCPUs (Intel Xeon).", "Together these used 30 vCPU-minutes."]}}